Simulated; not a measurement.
{"series": "X–H + HF → X–F + H₂ (X is the site's own atom), at the dangling bond that H168 leaves in a stack of Si₃N₄ on the polar faces of Al₀.₂₅Ga₀.₇₅N, and in stacks of the same bonding, by the channel's share of Al", "what_changes": "the channel's share of Al", "about": "These values are gathered from the members' own records, and the series may have further members that aren't given here. A pair of members is compared in the methods that have both. The methods disagree on it if two put it in opposite orders, each by more than any stated margin, and it's otherwise too close to tell if one is within that margin. Signs are counted likewise. A percentage is null where the mean size is within the margin. Agreement between methods doesn't show that they're right.", "quantities": [{"quantity": "the barrier from the start, in eV", "methods_and_checks": ["Plane-wave PAW DFT, with waves that fade out about a cutoff of 510 eV and end at 561, the one k-point (¼, ¼, ¼) and 0.01 eV of Gaussian smearing. A learned potential proposed each route, and r²SCAN and HSE06 each relaxed its ends and its elastic band, unless a member's note says otherwise. The other hybrids are single points on HSE06's path, and the other functionals on r²SCAN's. Each member has its own lowest route, so the partner atoms can differ, as well as what the series changes. A route has a start and an end. Each is this route's own local minimum, with the reactants or the products side by side, and their lowest form can lie well under it. A site alone was relaxed once from the clean stack's structure, with no search for lower forms. Against 10 measured activation energies of H₂'s reaction with dangling bonds and of the H's loss, with zero-point terms, HSE06 was 0.35 eV off on average (16% of their size). That missed our marks, but beat predicting no change between like cases. The others' mean misses were: HISS 0.36 eV (17%), r²SCAN 0.39 eV (18%). At the Si and Ge of a channel, its barriers counted from H₂ in the gas were on average 0.33 eV too low (21%), and its energies to free an H atom 0.48 eV too high (18%). Some of the measured barriers count from H₂ dissolved in the oxide, which could move that first error by 0.1 eV (6%) either way. Those are all in Si, SiGe, SiC or SiO₂, and no other material's, passivant's or step's energy was checked."], "members": [{"member": "0%: a dangling bond on Si, backed by three N, with GaN", "HSE06": 2.04, "HISS": 2.15, "r²SCAN": 1.96, "r²SCAN+rVV10": 1.96, "RPBE": 1.88}, {"member": "25%: a dangling bond on Si, backed by three N, with Al₀.₂₅Ga₀.₇₅N", "HSE06": 1.96, "HISS": 2.06, "r²SCAN": 1.88, "r²SCAN+rVV10": 1.89, "RPBE": 1.82}], "agreement": {"margin": 0.05, "all methods": {"on_each_member's_sign": {"agree": 2, "disagree": 0}, "on_each_pair's_order": {"agree": 1, "disagree": 0}}, "HISS against HSE06": {"on_each_member's_sign": {"agree": 2, "disagree": 0}, "on_each_pair's_order": {"agree": 1, "disagree": 0}, "mean_difference": 0.105, "mean_absolute_difference_as_percent_of_the_mean_size": 5.2, "mean_absolute_difference_in_changes_between_members_as_percent_of_their_mean_size": 12.5}, "r²SCAN against HSE06": {"on_each_member's_sign": {"agree": 2, "disagree": 0}, "on_each_pair's_order": {"agree": 1, "disagree": 0}, "mean_difference": -0.08, "mean_absolute_difference_as_percent_of_the_mean_size": 4.0, "mean_absolute_difference_in_changes_between_members_as_percent_of_their_mean_size": 0.0}, "r²SCAN+rVV10 against HSE06": {"on_each_member's_sign": {"agree": 2, "disagree": 0}, "on_each_pair's_order": {"agree": 1, "disagree": 0}, "mean_difference": -0.075, "mean_absolute_difference_as_percent_of_the_mean_size": 3.8, "mean_absolute_difference_in_changes_between_members_as_percent_of_their_mean_size": 12.5}, "RPBE against HSE06": {"on_each_member's_sign": {"agree": 2, "disagree": 0}, "on_each_pair's_order": {"agree": 1, "disagree": 0}, "mean_difference": -0.15, "mean_absolute_difference_as_percent_of_the_mean_size": 7.5, "mean_absolute_difference_in_changes_between_members_as_percent_of_their_mean_size": 25.0}}}, {"quantity": "the reverse barrier, in eV", "methods_and_checks": ["Plane-wave PAW DFT, with waves that fade out about a cutoff of 510 eV and end at 561, the one k-point (¼, ¼, ¼) and 0.01 eV of Gaussian smearing. A learned potential proposed each route, and r²SCAN and HSE06 each relaxed its ends and its elastic band, unless a member's note says otherwise. The other hybrids are single points on HSE06's path, and the other functionals on r²SCAN's. Each member has its own lowest route, so the partner atoms can differ, as well as what the series changes. A route has a start and an end. Each is this route's own local minimum, with the reactants or the products side by side, and their lowest form can lie well under it. A site alone was relaxed once from the clean stack's structure, with no search for lower forms. Against 10 measured activation energies of H₂'s reaction with dangling bonds and of the H's loss, with zero-point terms, HSE06 was 0.35 eV off on average (16% of their size). That missed our marks, but beat predicting no change between like cases. The others' mean misses were: HISS 0.36 eV (17%), r²SCAN 0.39 eV (18%). At the Si and Ge of a channel, its barriers counted from H₂ in the gas were on average 0.33 eV too low (21%), and its energies to free an H atom 0.48 eV too high (18%). Some of the measured barriers count from H₂ dissolved in the oxide, which could move that first error by 0.1 eV (6%) either way. Those are all in Si, SiGe, SiC or SiO₂, and no other material's, passivant's or step's energy was checked."], "members": [{"member": "0%: a dangling bond on Si, backed by three N, with GaN", "HSE06": 1.8, "HISS": 2.01, "r²SCAN": 1.78, "r²SCAN+rVV10": 1.77, "RPBE": 1.52}, {"member": "25%: a dangling bond on Si, backed by three N, with Al₀.₂₅Ga₀.₇₅N", "HSE06": 1.76, "HISS": 1.96, "r²SCAN": 1.75, "r²SCAN+rVV10": 1.74, "RPBE": 1.49}], "agreement": {"margin": 0.05, "all methods": {"on_each_member's_sign": {"agree": 2, "disagree": 0}, "on_each_pair's_order": {"agree": 0, "disagree": 0, "too_close_to_tell": 1}}, "HISS against HSE06": {"on_each_member's_sign": {"agree": 2, "disagree": 0}, "on_each_pair's_order": {"agree": 0, "disagree": 0, "too_close_to_tell": 1}, "mean_difference": 0.205, "mean_absolute_difference_as_percent_of_the_mean_size": 11.5, "mean_absolute_difference_in_changes_between_members_as_percent_of_their_mean_size": null}, "r²SCAN against HSE06": {"on_each_member's_sign": {"agree": 2, "disagree": 0}, "on_each_pair's_order": {"agree": 0, "disagree": 0, "too_close_to_tell": 1}, "mean_difference": -0.015, "mean_absolute_difference_as_percent_of_the_mean_size": 0.8, "mean_absolute_difference_in_changes_between_members_as_percent_of_their_mean_size": null}, "r²SCAN+rVV10 against HSE06": {"on_each_member's_sign": {"agree": 2, "disagree": 0}, "on_each_pair's_order": {"agree": 0, "disagree": 0, "too_close_to_tell": 1}, "mean_difference": -0.025, "mean_absolute_difference_as_percent_of_the_mean_size": 1.4, "mean_absolute_difference_in_changes_between_members_as_percent_of_their_mean_size": null}, "RPBE against HSE06": {"on_each_member's_sign": {"agree": 2, "disagree": 0}, "on_each_pair's_order": {"agree": 0, "disagree": 0, "too_close_to_tell": 1}, "mean_difference": -0.275, "mean_absolute_difference_as_percent_of_the_mean_size": 15.4, "mean_absolute_difference_in_changes_between_members_as_percent_of_their_mean_size": null}}}, {"quantity": "the reaction energy, in eV", "methods_and_checks": ["Plane-wave PAW DFT, with waves that fade out about a cutoff of 510 eV and end at 561, the one k-point (¼, ¼, ¼) and 0.01 eV of Gaussian smearing. A learned potential proposed each route, and r²SCAN and HSE06 each relaxed its ends and its elastic band, unless a member's note says otherwise. The other hybrids are single points on HSE06's path, and the other functionals on r²SCAN's. Each member has its own lowest route, so the partner atoms can differ, as well as what the series changes. A route has a start and an end. Each is this route's own local minimum, with the reactants or the products side by side, and their lowest form can lie well under it. A site alone was relaxed once from the clean stack's structure, with no search for lower forms. Against 10 measured activation energies of H₂'s reaction with dangling bonds and of the H's loss, with zero-point terms, HSE06 was 0.35 eV off on average (16% of their size). That missed our marks, but beat predicting no change between like cases. The others' mean misses were: HISS 0.36 eV (17%), r²SCAN 0.39 eV (18%). At the Si and Ge of a channel, its barriers counted from H₂ in the gas were on average 0.33 eV too low (21%), and its energies to free an H atom 0.48 eV too high (18%). Some of the measured barriers count from H₂ dissolved in the oxide, which could move that first error by 0.1 eV (6%) either way. Those are all in Si, SiGe, SiC or SiO₂, and no other material's, passivant's or step's energy was checked."], "members": [{"member": "0%: a dangling bond on Si, backed by three N, with GaN", "HSE06": 0.24, "HISS": 0.15, "r²SCAN": 0.18, "r²SCAN+rVV10": 0.19, "RPBE": 0.37}, {"member": "25%: a dangling bond on Si, backed by three N, with Al₀.₂₅Ga₀.₇₅N", "HSE06": 0.2, "HISS": 0.1, "r²SCAN": 0.13, "r²SCAN+rVV10": 0.15, "RPBE": 0.33}], "agreement": {"margin": 0.05, "all methods": {"on_each_member's_sign": {"agree": 2, "disagree": 0}, "on_each_pair's_order": {"agree": 0, "disagree": 0, "too_close_to_tell": 1}}, "HISS against HSE06": {"on_each_member's_sign": {"agree": 2, "disagree": 0}, "on_each_pair's_order": {"agree": 0, "disagree": 0, "too_close_to_tell": 1}, "mean_difference": -0.095, "mean_absolute_difference_as_percent_of_the_mean_size": 43.2, "mean_absolute_difference_in_changes_between_members_as_percent_of_their_mean_size": null}, "r²SCAN against HSE06": {"on_each_member's_sign": {"agree": 2, "disagree": 0}, "on_each_pair's_order": {"agree": 0, "disagree": 0, "too_close_to_tell": 1}, "mean_difference": -0.065, "mean_absolute_difference_as_percent_of_the_mean_size": 29.5, "mean_absolute_difference_in_changes_between_members_as_percent_of_their_mean_size": null}, "r²SCAN+rVV10 against HSE06": {"on_each_member's_sign": {"agree": 2, "disagree": 0}, "on_each_pair's_order": {"agree": 0, "disagree": 0, "too_close_to_tell": 1}, "mean_difference": -0.05, "mean_absolute_difference_as_percent_of_the_mean_size": 22.7, "mean_absolute_difference_in_changes_between_members_as_percent_of_their_mean_size": null}, "RPBE against HSE06": {"on_each_member's_sign": {"agree": 2, "disagree": 0}, "on_each_pair's_order": {"agree": 0, "disagree": 0, "too_close_to_tell": 1}, "mean_difference": 0.13, "mean_absolute_difference_as_percent_of_the_mean_size": 59.1, "mean_absolute_difference_in_changes_between_members_as_percent_of_their_mean_size": null}}}, {"quantity": "the top's height over the separated reactants, with the site neutral, any molecule in the gas and any carrier at the band edge of the material that each member names, in eV", "methods_and_checks": ["Plane-wave PAW DFT, with waves that fade out about a cutoff of 510 eV and end at 561, the one k-point (¼, ¼, ¼) and 0.01 eV of Gaussian smearing. A learned potential proposed each route, and r²SCAN and HSE06 each relaxed its ends and its elastic band, unless a member's note says otherwise. The other hybrids are single points on HSE06's path, and the other functionals on r²SCAN's. Each member has its own lowest route, so the partner atoms can differ, as well as what the series changes. A route has a start and an end. Each is this route's own local minimum, with the reactants or the products side by side, and their lowest form can lie well under it. A site alone was relaxed once from the clean stack's structure, with no search for lower forms. Against 10 measured activation energies of H₂'s reaction with dangling bonds and of the H's loss, with zero-point terms, HSE06 was 0.35 eV off on average (16% of their size). That missed our marks, but beat predicting no change between like cases. The others' mean misses were: HISS 0.36 eV (17%), r²SCAN 0.39 eV (18%). At the Si and Ge of a channel, its barriers counted from H₂ in the gas were on average 0.33 eV too low (21%), and its energies to free an H atom 0.48 eV too high (18%). Some of the measured barriers count from H₂ dissolved in the oxide, which could move that first error by 0.1 eV (6%) either way. Those are all in Si, SiGe, SiC or SiO₂, and no other material's, passivant's or step's energy was checked."], "members": [{"member": "0%: a dangling bond on Si, backed by three N, with GaN", "HSE06": 1.72, "HISS": 1.77, "r²SCAN": 1.41, "r²SCAN+rVV10": 1.22, "RPBE": 1.95}, {"member": "25%: a dangling bond on Si, backed by three N, with Al₀.₂₅Ga₀.₇₅N", "HSE06": 1.67, "HISS": 1.72, "r²SCAN": 1.38, "r²SCAN+rVV10": 1.19, "RPBE": 1.91}], "agreement": {"margin": 0.05, "all methods": {"on_each_member's_sign": {"agree": 2, "disagree": 0}, "on_each_pair's_order": {"agree": 0, "disagree": 0, "too_close_to_tell": 1}}, "HISS against HSE06": {"on_each_member's_sign": {"agree": 2, "disagree": 0}, "on_each_pair's_order": {"agree": 0, "disagree": 0, "too_close_to_tell": 1}, "mean_difference": 0.05, "mean_absolute_difference_as_percent_of_the_mean_size": 2.9, "mean_absolute_difference_in_changes_between_members_as_percent_of_their_mean_size": 0.0}, "r²SCAN against HSE06": {"on_each_member's_sign": {"agree": 2, "disagree": 0}, "on_each_pair's_order": {"agree": 0, "disagree": 0, "too_close_to_tell": 1}, "mean_difference": -0.3, "mean_absolute_difference_as_percent_of_the_mean_size": 17.7, "mean_absolute_difference_in_changes_between_members_as_percent_of_their_mean_size": 40.0}, "r²SCAN+rVV10 against HSE06": {"on_each_member's_sign": {"agree": 2, "disagree": 0}, "on_each_pair's_order": {"agree": 0, "disagree": 0, "too_close_to_tell": 1}, "mean_difference": -0.49, "mean_absolute_difference_as_percent_of_the_mean_size": 28.9, "mean_absolute_difference_in_changes_between_members_as_percent_of_their_mean_size": 40.0}, "RPBE against HSE06": {"on_each_member's_sign": {"agree": 2, "disagree": 0}, "on_each_pair's_order": {"agree": 0, "disagree": 0, "too_close_to_tell": 1}, "mean_difference": 0.235, "mean_absolute_difference_as_percent_of_the_mean_size": 13.9, "mean_absolute_difference_in_changes_between_members_as_percent_of_their_mean_size": 20.0}}}, {"quantity": "the reaction energy between the separated reactants and products, in eV", "methods_and_checks": ["Plane-wave PAW DFT, with waves that fade out about a cutoff of 510 eV and end at 561, the one k-point (¼, ¼, ¼) and 0.01 eV of Gaussian smearing. A learned potential proposed each route, and r²SCAN and HSE06 each relaxed its ends and its elastic band, unless a member's note says otherwise. The other hybrids are single points on HSE06's path, and the other functionals on r²SCAN's. Each member has its own lowest route, so the partner atoms can differ, as well as what the series changes. A route has a start and an end. Each is this route's own local minimum, with the reactants or the products side by side, and their lowest form can lie well under it. A site alone was relaxed once from the clean stack's structure, with no search for lower forms. Against 10 measured activation energies of H₂'s reaction with dangling bonds and of the H's loss, with zero-point terms, HSE06 was 0.35 eV off on average (16% of their size). That missed our marks, but beat predicting no change between like cases. The others' mean misses were: HISS 0.36 eV (17%), r²SCAN 0.39 eV (18%). At the Si and Ge of a channel, its barriers counted from H₂ in the gas were on average 0.33 eV too low (21%), and its energies to free an H atom 0.48 eV too high (18%). Some of the measured barriers count from H₂ dissolved in the oxide, which could move that first error by 0.1 eV (6%) either way. Those are all in Si, SiGe, SiC or SiO₂, and no other material's, passivant's or step's energy was checked."], "members": [{"member": "0%: a dangling bond on Si, backed by three N, with GaN", "HSE06": -1.24, "HISS": -1.32, "r²SCAN": -1.47, "r²SCAN+rVV10": -1.54, "RPBE": -1.09}, {"member": "25%: a dangling bond on Si, backed by three N, with Al₀.₂₅Ga₀.₇₅N", "HSE06": -1.23, "HISS": -1.31, "r²SCAN": -1.46, "r²SCAN+rVV10": -1.53, "RPBE": -1.08}], "agreement": {"margin": 0.05, "all methods": {"on_each_member's_sign": {"agree": 2, "disagree": 0}, "on_each_pair's_order": {"agree": 0, "disagree": 0, "too_close_to_tell": 1}}, "HISS against HSE06": {"on_each_member's_sign": {"agree": 2, "disagree": 0}, "on_each_pair's_order": {"agree": 0, "disagree": 0, "too_close_to_tell": 1}, "mean_difference": -0.08, "mean_absolute_difference_as_percent_of_the_mean_size": 6.5, "mean_absolute_difference_in_changes_between_members_as_percent_of_their_mean_size": null}, "r²SCAN against HSE06": {"on_each_member's_sign": {"agree": 2, "disagree": 0}, "on_each_pair's_order": {"agree": 0, "disagree": 0, "too_close_to_tell": 1}, "mean_difference": -0.23, "mean_absolute_difference_as_percent_of_the_mean_size": 18.6, "mean_absolute_difference_in_changes_between_members_as_percent_of_their_mean_size": null}, "r²SCAN+rVV10 against HSE06": {"on_each_member's_sign": {"agree": 2, "disagree": 0}, "on_each_pair's_order": {"agree": 0, "disagree": 0, "too_close_to_tell": 1}, "mean_difference": -0.3, "mean_absolute_difference_as_percent_of_the_mean_size": 24.3, "mean_absolute_difference_in_changes_between_members_as_percent_of_their_mean_size": null}, "RPBE against HSE06": {"on_each_member's_sign": {"agree": 2, "disagree": 0}, "on_each_pair's_order": {"agree": 0, "disagree": 0, "too_close_to_tell": 1}, "mean_difference": 0.15, "mean_absolute_difference_as_percent_of_the_mean_size": 12.1, "mean_absolute_difference_in_changes_between_members_as_percent_of_their_mean_size": null}}}]}